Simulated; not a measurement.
{"formula": "Ba3Ag2Sn2", "space_group": "C2/m", "property": "electric field gradients and quadrupole couplings", "method": {"name": "r²SCAN", "program": "dft", "known_error": "In our tests on 74 crystals, 83 quadrupole couplings of various elements lay typically 10% from the measured ones, and within 25% four times in five, though small ones can be far off."}, "notes": ["The gradients are for atoms at rest. Vzz is the tensor's principal value of largest size. A coupling is the size of eQVzz/h, for the isotope's tabulated quadrupole moment Q (Stone, IAEA, INDC(NDS)-0833, 2021). A site's number counts its element's sites in the structure's order.", "Spin–orbit coupling is left out, which can move the gradients at and beside Sn. In our tests it moved some heavy elements' by next to nothing, and Bi's in Bi₂Se₃ by over half."], "caution": "Some of these results are doubtful; see the notes after them.", "values": {"sites": {"Ba1": {"Vzz_1e21_V_per_m2": -5.3, "asymmetry": 0.4, "Vzz_axis": "at 62° to its shortest bond (to Ag)", "isotope": "137Ba", "quadrupole_coupling_size_MHz": 30.2, "highest_NQR_line_MHz": 15.5}, "Ba2": {"Vzz_1e21_V_per_m2": -3.72, "asymmetry": 0.42, "Vzz_axis": "at 36° to its shortest bond (to Ag)", "isotope": "137Ba", "quadrupole_coupling_size_MHz": 21.2, "highest_NQR_line_MHz": 10.9}, "Ag": {"Vzz_1e21_V_per_m2": 14.9, "asymmetry": 0.54}, "Sn": {"Vzz_1e21_V_per_m2": 13.5, "asymmetry": 0.34}}}, "structure": {"cell": {"a": 12.571, "b": 5.027, "c": 8.403, "beta": 109.67}, "sites": [["Ba", "2a", 0, 0, 0], ["Ba", "4i", 0.1783, 0, 0.6437], ["Ag", "4i", 0.3091, 0, 0.0703], ["Sn", "4i", 0.4729, 0, 0.6574]], "relaxed_in": "r²SCAN", "starting_structure": "a calculated one from the Alexandria database"}, "ground_state": {"method": "r²SCAN", "program": "dft", "energy_above_hull_meV_per_atom": 52, "magnetic_order": "none"}, "notes_on_the_results": {"notes": ["At Ag and Sn, a coarser mesh of k-points may change the gradient by up to a quarter, or by 0.04 × 10²¹ V/m² where it is small."]}, "run_times": {"this_property": ["r²SCAN single point with electric field gradients, 2 runs (7 atoms): 28 s (800 k-points) and 84 s (1,617 k-points) on 16 vCPUs (Intel Xeon)."]}}